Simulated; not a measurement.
{"material": "Fd-3m C(110) on monolayer MoTe₂", "what": "A dielectric film's permittivity, and the inverse capacitance of its ideal interface, calculated in r²SCAN+rVV10", "check_against_measurements": "The interface capacitance from this method failed its check against measurements, so it is only an ideal, abrupt interface's and shouldn't be taken for a real device's. On six measured capacitors it did worse than guessing, being about 60 m²/F too low for two of amorphous Al₂O₃, for which sapphire stood in, and from 7 too low to 9 too high for the others. The permittivities were far better than guessing, but also missed the bars that were set beforehand: the static one through a few crystals with soft modes, and the electronic one narrowly.", "cell": {"method": "Both lattices are from r²SCAN+rVV10 in VASP, and the channel is strained to fit the film. This is the pair's smallest fit, whose faces needn't be those that would grow. The learned potential PET-MAD, with D3's dispersion, relaxed 32 placings and chose the endings and how the two lie, on a thicker channel that was then cut to one layer. r²SCAN+rVV10 in our DFT code then relaxed the stack to 0.01 eV/Å, within any symmetry that it nearly had, and with the channel's furthest plane of atoms held where that potential left it. The DFT runs have no spin. It wasn't searched for unstable modes, and nothing tests whether the two would react.", "film": {"bulk_lattice_lengths_A": [3.559, 3.559, 3.559], "atoms": 180, "thickness_between_outer_atoms_A": 20.9, "plane_at_the_interface_before_relaxing": "10 C"}, "channel": {"bulk_lattice_lengths_A": [3.546, 3.546, 14.239], "atoms": 12, "thickness_between_outer_atoms_A": 3.6, "plane_at_the_interface_before_relaxing": "4 Te", "strain_in_the_plane": "+2.4% and +0.4%"}, "shortest_distance_across": "3.43 Å, from the channel's Te to the film's C"}, "warnings": ["Hydrogen closes the film's outer face.", "The film meets the channel with a bare cut of its crystal, whose atoms lack neighbours. A real, passivated face may lie further off, and each Å of vacuum adds 11.3 m²/F."], "with_frozen_ions": {"method": "r²SCAN+rVV10, with electrons and then holes drawn in by a charged sheet over the film. The ions are frozen.", "program": "our DFT code", "no_value": "The gate changed the filling of the film's own levels by more than our limit, which is 2% of the added carriers, with both electrons and holes. That says nothing of a real stack's leakage, since this functional's gaps are too narrow and the levels may belong to the film's cut faces."}, "bulk_crystal": {"method": "The dielectric response of the film's bulk crystal in r²SCAN+rVV10, along the film's normal, at 0 K and in a fixed cell", "program": "our DFT code", "known_error": "Against measurements, the electronic value was 5% too high on average (41 crystals). The static one was a median of 5% off (43), but up to 60% too high where a mode is soft, and over three times too high in rutile.", "pressure_at_this_lattice_GPa": -0.5, "static_permittivity": 5.79, "electronic_permittivity": 5.79}, "structure": {"about": "As relaxed above. The first 180 atoms are the film's.", "cell_in_the_plane_A": [[0.0, 3.559], [-12.582, 0.0]], "symbols": "C C C C C C C C C C C C C C C C C C C C C C C C C C C C C C C C C C H H C C C C C C C C C C C C C C C C C C C C C C C C C C C C C C C C C C H H C C C C C C C C C C C C C C C C C C C C C C C C C C C C C C C C C C H H C C C C C C C C C C C C C C C C C C C C C C C C C C C C C C C C C C H H C C C C C C C C C C C C C C C C C C C C C C C C C C C C C C C C C C H H Te Mo Te Te Mo Te Te Mo Te Te Mo Te", "positions_A": "-8.79 2.79 32.87; -10.04 1.94 32.87; -10.04 1.03 31.64; -8.79 0.15 31.64; -8.79 2.81 30.38; -10.04 1.92 30.38; -10.04 1.03 29.12; -8.79 0.14 29.12; -8.79 2.81 27.87; -10.04 1.92 27.87; -10.04 1.03 26.61; -8.79 0.14 26.61; -8.79 2.81 25.35; -10.04 1.92 25.35; -10.04 1.03 24.09; -8.79 0.14 24.09; -8.79 2.81 22.84; -10.04 1.92 22.84; -10.04 1.03 21.58; -8.79 0.14 21.58; -8.79 2.81 20.32; -10.04 1.92 20.32; -10.04 1.03 19.06; -8.79 0.14 19.06; -8.79 2.81 17.80; -10.04 1.92 17.80; -10.04 1.03 16.54; -8.79 0.14 16.54; -8.79 2.81 15.29; -10.04 1.92 15.29; -10.04 1.00 14.00; -8.79 0.17 14.00; -8.79 2.71 12.93; -10.04 2.02 12.94; -8.79 3.39 33.79; -10.04 1.34 33.79; -6.27 2.79 32.87; -7.53 1.94 32.87; -7.53 1.03 31.64; -6.27 0.15 31.64; -6.27 2.81 30.38; -7.53 1.92 30.38; -7.53 1.03 29.12; -6.27 0.14 29.12; -6.27 2.81 27.87; -7.53 1.92 27.87; -7.53 1.03 26.61; -6.27 0.14 26.61; -6.27 2.81 25.35; -7.53 1.92 25.35; -7.53 1.03 24.09; -6.27 0.14 24.09; -6.27 2.81 22.84; -7.53 1.92 22.84; -7.53 1.03 21.58; -6.27 0.14 21.58; -6.27 2.81 20.32; -7.53 1.92 20.32; -7.53 1.03 19.06; -6.27 0.14 19.06; -6.27 2.81 17.80; -7.53 1.92 17.80; -7.53 1.03 16.54; -6.27 0.14 16.54; -6.27 2.81 15.29; -7.53 1.93 15.29; -7.53 1.00 14.00; -6.27 0.17 14.00; -6.27 2.71 12.93; -7.53 2.03 12.95; -6.27 3.39 33.79; -7.53 1.34 33.79; -3.75 2.79 32.87; -5.01 1.94 32.87; -5.01 1.03 31.64; -3.75 0.15 31.64; -3.75 2.81 30.38; -5.01 1.92 30.38; -5.01 1.03 29.12; -3.75 0.14 29.12; -3.75 2.81 27.87; -5.01 1.92 27.87; -5.01 1.03 26.61; -3.75 0.14 26.61; -3.75 2.81 25.35; -5.01 1.92 25.35; -5.01 1.03 24.09; -3.75 0.14 24.09; -3.75 2.81 22.84; -5.01 1.92 22.84; -5.01 1.03 21.58; -3.75 0.14 21.58; -3.75 2.81 20.32; -5.01 1.92 20.32; -5.01 1.03 19.06; -3.75 0.14 19.06; -3.75 2.81 17.80; -5.01 1.92 17.80; -5.01 1.03 16.54; -3.75 0.14 16.54; -3.75 2.81 15.29; -5.01 1.92 15.29; -5.01 1.00 14.00; -3.75 0.18 14.00; -3.75 2.70 12.94; -5.01 2.02 12.94; -3.75 3.39 33.79; -5.01 1.34 33.79; -1.24 2.79 32.87; -2.49 1.94 32.87; -2.49 1.03 31.64; -1.24 0.15 31.64; -1.24 2.81 30.38; -2.49 1.92 30.38; -2.49 1.03 29.12; -1.24 0.14 29.12; -1.24 2.81 27.87; -2.49 1.92 27.87; -2.49 1.03 26.61; -1.24 0.14 26.61; -1.24 2.81 25.35; -2.49 1.92 25.35; -2.49 1.03 24.09; -1.24 0.14 24.09; -1.24 2.81 22.84; -2.49 1.92 22.84; -2.49 1.03 21.58; -1.24 0.14 21.58; -1.24 2.81 20.32; -2.49 1.92 20.32; -2.49 1.03 19.06; -1.24 0.14 19.06; -1.24 2.81 17.80; -2.49 1.92 17.80; -2.49 1.03 16.54; -1.24 0.14 16.54; -1.24 2.81 15.29; -2.49 1.92 15.29; -2.49 1.00 14.00; -1.24 0.18 14.00; -1.24 2.71 12.94; -2.49 2.03 12.94; -1.24 3.39 33.79; -2.49 1.34 33.79; -11.30 2.79 32.87; 0.02 1.94 32.87; 0.02 1.03 31.64; -11.30 0.15 31.64; -11.30 2.81 30.38; 0.02 1.92 30.38; 0.02 1.03 29.12; -11.30 0.14 29.12; -11.30 2.81 27.87; 0.02 1.92 27.87; 0.02 1.03 26.61; -11.30 0.14 26.61; -11.30 2.81 25.35; 0.02 1.92 25.35; 0.02 1.03 24.09; -11.30 0.14 24.09; -11.30 2.81 22.84; 0.02 1.92 22.84; 0.02 1.03 21.58; -11.30 0.14 21.58; -11.30 2.81 20.32; 0.02 1.92 20.32; 0.02 1.03 19.06; -11.30 0.14 19.06; -11.30 2.81 17.80; 0.02 1.92 17.80; 0.02 1.03 16.54; -11.30 0.14 16.54; -11.30 2.81 15.29; 0.02 1.92 15.29; 0.02 1.00 14.00; -11.30 0.18 14.00; -11.30 2.70 12.94; -12.56 2.03 12.94; -11.30 3.39 33.79; 0.02 1.34 33.79; -7.58 1.45 6.02; -8.64 3.22 7.80; -7.58 1.43 9.57; -4.44 3.24 6.01; -5.49 1.47 7.79; -4.42 3.26 9.56; -1.29 1.45 6.00; -2.35 3.22 7.78; -1.29 1.43 9.55; -10.72 3.24 6.01; -11.79 1.47 7.78; -10.74 3.26 9.56"}, "run_times": ["structure search with the learned potential PET-MAD and D3 (204 atoms): 832 s on 16 vCPUs (AMD EPYC).", "r²SCAN+rVV10 relaxation of the stack in our DFT code (192 atoms): 313 s on 32 vCPUs (AMD EPYC).", "r²SCAN+rVV10 gating of the stack in our DFT code, with no result, 2 runs: 713 to 942 s each on 16 vCPUs (AMD EPYC).", "r²SCAN+rVV10 dielectric response of the bulk crystal in our DFT code (2 atoms): 11 s on 16 vCPUs (AMD EPYC)."]}